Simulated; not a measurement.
{"title": "On δ-ZnCl₂(100), one Zn atom takes 2 THF", "sort": "ligand addition", "process": "A model of a step in thermal atomic layer etching. Materials and reagents are varied systematically, so this pair needn't be a known or workable etch.", "surface": "δ-ZnCl₂(100). The reacting atom is one of the top Zn atoms, chosen for its low coordination. It starts with 4 Cl as neighbours, of which no Cl is terminal.", "notation": "Each energy is that of its equation's right side less the left, so it's negative where energy is released. What isn't in square brackets is a gas. THF is tetrahydrofuran.", "series": [{"series": "On chlorides, heavier halides and chlorinated surfaces, a metal atom takes 2 THF", "what_changes": "the surface", "here": "δ-ZnCl₂(100)"}, {"series": "On δ-ZnCl₂(100), one Zn atom takes 2 of a neutral base", "what_changes": "the ligand", "here": "THF"}, {"series": "On δ-ZnCl₂(100), one Zn atom takes one THF after another", "what_changes": "their number", "here": 2}], "method": {"slab": "The slab was cut from the crystal, at r²SCAN+rVV10's lattice, as a stoichiometric and nonpolar one whose ending the learned potential PET-MAD chose. Both its sides were relaxed in r²SCAN+rVV10 before its lowest atoms were held. For this record DFT relaxed all but the 25 held atoms of the slab's 72 (Zn₂₄Cl₄₈), in a periodic cell of 14.26 by 14.26 Å at 64° (1.82 nm²) that is 30 Å high.", "dft": "Plane-wave PAW DFT in our DFT code, with a cutoff of 570 eV (around which the plane waves fade out), the Γ point alone, Gaussian smearing of 0.02 eV and a dipole correction. Each gas is one molecule in a box, at the same cutoff. Structures were converged on r²SCAN+rVV10's own forces, to 0.03 eV/Å unless a doubt says otherwise, by our optimiser, in which a learned potential only chooses the next point. Each energy is then a single point with a search for lower electronic states, magnetic ones included. The values in HSE06-D3(BJ), rev-vdW-DF2, RPBE and ωB97M-V are such single points on r²SCAN+rVV10's structures, and not those methods' own minima or saddles. RPBE has no dispersion term, so can put a state that dispersion binds, as it does a large adsorbed molecule, far too high.", "search": "Each changed surface was searched with the potential PET-MAD-S 1.6, learned from r²SCAN without spin, with D3(BJ) added, in 144 to 960 relaxations from random starts, short hot dynamics, ligands placed anew and hops of anions. Only forms in which every ligand is whole and bonded to the reacting atom, and no other metal atom has moved by over 1.6 Å, were counted. Those counts include a deeper search, from new starts and with more moves of anions, for the surface without its Zn atom and 2 Cl. The vacancy was also searched without the limit on moves. Molecules' shapes and spins were searched with the learned potential OrbMol-v2. DFT relaxed the lowest one or few of each, and its own lowest is given. A lower form may exist.", "crystal": "The bulk crystal is ZnCl₂ in the space group Pna2_1, relaxed in r²SCAN+rVV10, with a 4×3×4 mesh of k-points."}, "known_errors": ["This sort of step hasn't been checked against measurements on surfaces.", "A search with twice the effort and another seed led DFT to a form of one of the changed surfaces over 0.1 eV lower in 11 of 46 repeated cases (by up to 1.33 eV). Those repeats were made without any deeper search. On halides, slabs with 1.5 to 2.1 times the atoms changed 12 cases' energies by 0.076 eV on average (2.1% of their mean size), and by at most 0.22. VASP, on the same structures and where it found the same total moments, changed 26 cases' energies by 0.035 eV on average (1.3% of their mean size), and by at most 0.18. A finer k-mesh changed 24 cases' energies by 0.007 eV on average (0.2% of their mean size), and by at most 0.08.", "With two or more ligands on the atom, one search alone can miss a far lower form. ", "Molecules and crystals passed our check of the changes between like cases, against measured or tabulated enthalpies, which include the vibrations that these energies lack. r²SCAN+rVV10's mean errors, with their shares of the enthalpies' mean size, were 0.17 eV (5%) for 19 sublimations of halides, 0.10 eV (9%) for 13 gaseous dimers and adducts, 0.31 eV (33%) for 9 gas reactions that each exchange two to four F for Cl (half of it from InF₃ alone) and 0.33 eV (35%) for 4 reactions that form gaseous acetylacetonates. In the first two groups its values mostly lie above the enthalpies. On r²SCAN+rVV10's structures the four shares were 4, 8, 50 and 52% in HSE06-D3(BJ); 11, 10, 39 and 46% in rev-vdW-DF2; 43, 42, 41 and 53% in RPBE; 4, 5, 35 and 24% in ωB97M-V.", "Energies are electronic ones, extrapolated to no smearing, with no zero-point, thermal or entropy terms and no spin–orbit coupling. They hold for this slab and coverage, and the slab's size wasn't varied for this case.", "These are differences between minima. No barrier was calculated, nor any decomposition of the ligands, and each gas is the one written molecule, though some would condense or form larger ones."], "values": [{"quantity": "energy for the atom to leave as its plain halide", "definition": "[the starting surface] → [the surface without its Zn atom and 2 Cl] + ZnCl₂", "eV": {"r²SCAN+rVV10": 2.59, "HSE06-D3(BJ)": 2.62, "rev-vdW-DF2": 2.22, "RPBE": 1.17, "ωB97M-V": 2.52}, "agreement": "The 4 methods with dispersion agree on the sign, and span 0.40 eV, or 15% of r²SCAN+rVV10's value. RPBE, without dispersion, has the same sign as r²SCAN+rVV10."}, {"quantity": "energy of the whole removal from this site", "definition": "[the starting surface] + 2 THF → [the surface without its Zn atom and 2 Cl] + ZnCl₂(THF)₂", "eV": {"r²SCAN+rVV10": 0.86, "HSE06-D3(BJ)": 1.11, "rev-vdW-DF2": 0.84, "RPBE": 0.64, "ωB97M-V": 0.86}, "agreement": "The 4 methods with dispersion agree on the sign, and span 0.27 eV, or 31% of r²SCAN+rVV10's value. RPBE, without dispersion, has the same sign as r²SCAN+rVV10."}, {"quantity": "energy of the vacancy's healing", "definition": "[the surface without its Zn atom and 2 Cl] → [the surface without its Zn atom and 2 Cl, with its other metal atoms free to change sites]", "eV": {"r²SCAN+rVV10": -0.78, "HSE06-D3(BJ)": -0.8, "rev-vdW-DF2": -0.72, "RPBE": -0.49, "ωB97M-V": -0.75}, "agreement": "The 4 methods with dispersion agree on the sign, and span 0.08 eV, or 10% of r²SCAN+rVV10's value. RPBE, without dispersion, has the same sign as r²SCAN+rVV10."}, {"quantity": "energy of the whole removal from the bulk crystal", "definition": "[one Zn atom's share of the bulk crystal] + 2 THF → ZnCl₂(THF)₂", "eV": {"r²SCAN+rVV10": -0.11, "HSE06-D3(BJ)": 0.11, "rev-vdW-DF2": -0.07, "RPBE": -0.09, "ωB97M-V": -0.1}, "agreement": "The 4 methods with dispersion disagree on the sign, and span 0.22 eV, at least twice the size of r²SCAN+rVV10's value. RPBE, without dispersion, has the same sign as r²SCAN+rVV10."}], "notes": ["In 144 relaxations, from the site as it was prepared, the potential found no minimum for the Zn atom with 2 THF on it, or for a state on the way to it. Most often a ligand was no longer bonded to the reacting atom. So the values that need it aren't given.", "The energies of leaving and removal are to the vacancy at the atom's own site. Adding the energy of healing gives them once its neighbours have moved."], "states": {"about": "All of these are r²SCAN+rVV10's, unless a key names another method. An atom's number is its place in the cell, and a bonded neighbour is any atom within about 1.3 times the sum of the covalent radii. A slab's gap and edges are those of the whole thin slab at its k-points, surface states and underside included, so they aren't the material's own. Where a molecule has no bound empty level, its LUMO is a state of its box. The dipole is the whole cell's, and is positive where its positive end is on top. Numbers differ from state to state. Positions are those of the reacting atom, its ligands and their bonded neighbours, or of the atoms around a vacancy, with the vacuum along +z.", "each": [{"state": "the starting surface", "formula": "Zn₂₄Cl₄₈", "bonded_neighbours_Å": {"Zn21": "Cl45 2.27, Cl48 2.27, Cl63 2.29, Cl62 2.31"}, "bonds_that_tie_it_to_the_surface_Å": {"Zn21": [2.27, 2.27, 2.29, 2.31]}, "bader_charges_e": {"Zn21": 1.19}, "gap_eV": {"r²SCAN+rVV10": 3.82, "HSE06-D3(BJ)": 4.74}, "band_edges_from_the_vacuum_eV": {"r²SCAN+rVV10": {"highest_filled": -7.2, "lowest_empty": -3.38}, "HSE06-D3(BJ)": {"highest_filled": -7.83, "lowest_empty": -3.09}}, "dipole_e_Å": 0.49, "positions_Å": "Zn21 11.65 11.70 14.50; Cl45 13.78 12.43 14.23; Cl48 10.77 11.55 12.42; Cl62 10.35 13.33 15.52; Cl63 11.75 9.76 15.71"}, {"state": "the surface with 1 THF on its Zn atom", "formula": "Zn₂₄C₄H₈OCl₄₈", "other_starts_relaxed_by_dft_lie_higher_by_eV": [0.01, 0.07], "bonded_neighbours_Å": {"Zn21": "O73 2.15, Cl45 2.33, Cl63 2.35, Cl62 2.35, Cl48 2.45"}, "bonds_that_tie_it_to_the_surface_Å": {"Zn21": [2.33, 2.35, 2.35, 2.45]}, "ligands'_bonds_to_metal_atoms_Å": ["THF: O73–Zn21 2.15"], "rise_from_its_starting_place_Å": 0.55, "bader_charges_e": {"Zn21": 1.26, "O73": -1.09, "sum over the ligands": 0.05}, "gap_eV": {"r²SCAN+rVV10": 3.82, "HSE06-D3(BJ)": 4.74}, "dipole_e_Å": 1.07}, {"state": "THF", "formula": "C₄H₈O", "bader_charges_e": {"O1": -1.09}}, {"state": "the surface without its Zn atom and 2 Cl", "formula": "Zn₂₃Cl₄₆", "other_starts_relaxed_by_dft_lie_higher_by_eV": [0.04, 0.05, 0.1, 0.15, 0.31], "bonded_neighbours_Å": {"Cl47": "Zn15 2.44, Zn20 2.44, Zn19 2.46", "Cl44": "Zn15 2.26, Zn16 2.30", "Zn15": "Cl40 2.25, Cl41 2.26, Cl44 2.26, Cl47 2.44", "Zn19": "Cl57 2.24, Cl51 2.25, Cl55 2.25, Cl47 2.46", "Zn16": "Cl39 2.25, Cl60 2.26, Cl44 2.30, Cl59 2.32", "Zn11": "Cl38 2.26, Cl45 2.29, Cl58 2.29, Cl35 2.30", "Cl60": "Zn16 2.26, Zn9 2.28", "Zn9": "Cl33 2.26, Cl60 2.28, Cl42 2.30, Cl56 2.31"}, "gap_eV": {"r²SCAN+rVV10": 3.77, "HSE06-D3(BJ)": 4.7}, "dipole_e_Å": 0.41, "positions_Å": "Zn9 18.07 11.44 13.93; Zn11 4.97 19.63 13.51; Zn15 12.40 14.30 13.36; Zn16 15.79 14.43 14.36; Zn19 8.75 14.84 13.84; Cl44 13.97 13.02 14.37; Cl47 10.38 13.01 13.81; Cl60 17.35 13.09 15.32"}, {"state": "ZnCl₂(THF)₂", "formula": "ZnC₈H₁₆O₂Cl₂", "other_starts_relaxed_by_dft_lie_higher_by_eV": [0.06], "bonded_neighbours_Å": {"Zn1": "O4 2.09, O17 2.09, Cl3 2.16, Cl2 2.16"}, "bader_charges_e": {"Zn1": 1.22, "Cl2": -0.67, "Cl3": -0.67, "O4": -1.1, "O17": -1.1}, "homo_lumo_gap_eV": {"r²SCAN+rVV10": 6.14, "HSE06-D3(BJ)": 6.64}, "positions_Å": "Zn1 9.21 10.34 7.99; Cl2 7.77 8.90 7.30; Cl3 10.21 12.07 7.17; O4 8.49 10.91 9.87; C5 9.20 12.01 10.51; C6 8.42 13.28 10.14; C7 7.11 12.75 9.51; C8 7.09 11.29 9.90; H9 10.22 11.99 10.13; H10 9.20 11.82 11.58; H11 8.22 13.88 11.03; H12 8.98 13.88 9.43; H13 6.23 13.28 9.85; H14 7.16 12.84 8.42; H15 6.72 11.14 10.92; H16 6.57 10.62 9.22; O17 10.75 9.26 8.91; C18 10.38 7.95 9.41; C19 10.72 6.96 8.29; C20 11.54 7.79 7.28; C21 11.91 9.03 8.07; H22 9.32 8.00 9.65; H23 10.96 7.77 10.31; H24 11.29 6.12 8.69; H25 9.81 6.57 7.83; H26 12.42 7.26 6.92; H27 10.93 8.06 6.43; H28 12.77 8.87 8.72; H29 12.06 9.93 7.47"}, {"state": "ZnCl₂", "formula": "ZnCl₂", "bonded_neighbours_Å": {"Zn1": "Cl3 2.05, Cl2 2.05"}, "bader_charges_e": {"Zn1": 1.09, "Cl3": -0.55}}, {"state": "the surface without its Zn atom and 2 Cl, with its other metal atoms free to change sites", "formula": "Zn₂₃Cl₄₆", "other_starts_relaxed_by_dft_lie_higher_by_eV": [0.44, 0.49], "bonded_neighbours_Å": {"Zn15": "Cl60 2.26, Cl59 2.27, Cl39 2.27, Cl40 2.28", "Cl60": "Zn20 2.25, Zn15 2.26", "Cl59": "Zn15 2.27, Zn19 2.27", "Zn20": "Cl60 2.25, Cl47 2.27, Cl49 2.27, Cl46 2.28", "Zn11": "Cl43 2.25, Cl45 2.27, Cl52 2.28, Cl56 2.31", "Cl45": "Zn10 2.27, Zn11 2.27", "Zn14": "Cl48 2.27, Cl38 2.28, Cl61 2.30, Cl58 2.31", "Zn10": "Cl51 2.25, Cl32 2.26, Cl45 2.27, Cl33 2.27"}, "gap_eV": {"r²SCAN+rVV10": 3.81, "HSE06-D3(BJ)": 4.74}, "dipole_e_Å": 0.57}]}, "run_times": ["r²SCAN+rVV10 relaxation in our DFT code, with the learned potential PET-MAD choosing the steps, 14 runs (69 to 85 atoms): 26 to 132 s each on 16 vCPUs (AMD EPYC, Intel Xeon).", "r²SCAN+rVV10 single point in our DFT code, with a search for lower electronic states, 14 runs (69 to 85 atoms): 45 to 378 s each on 16 vCPUs (AMD EPYC, AMD EPYC 9755, Intel Xeon, Intel Xeon 6975P-C).", "search for low forms with the learned potential PET-MAD and D3(BJ), 6 runs (69 to 85 atoms): 600 to 3,080 s each on 16 vCPUs (AMD EPYC, Intel Xeon).", "search for low forms with the learned potential PET-MAD and D3(BJ) (72 atoms): 1,075 s on 32 vCPUs (AMD EPYC).", "rev-vdW-DF2 single point in our DFT code, with a search for lower electronic states, 4 runs (69 to 85 atoms): 39 to 82 s each on 16 vCPUs (AMD EPYC, Intel Xeon).", "RPBE single point in our DFT code, with a search for lower electronic states, 4 runs (69 to 85 atoms): 20 to 151 s each on 16 vCPUs (AMD EPYC, Intel Xeon).", "HSE06-D3(BJ) single point in our DFT code, with a search for lower electronic states, 2 runs (72 to 85 atoms): 16 s each on one H100.", "ωB97M-V single point in our DFT code, with a search for lower electronic states, 2 runs (69 to 72 atoms): 34 to 36 s each on one H200.", "ωB97M-V single point in our DFT code, with a search for lower electronic states (85 atoms): 46 s on one H100.", "search for a molecule's low forms with the learned potential OrbMol-v2, 3 runs (3 to 29 atoms): 17 to 171 s each on 8 vCPUs (AMD EPYC).", "r²SCAN+rVV10 relaxation of a molecule in our DFT code, with the learned potential OrbMol-v2 choosing the steps, 4 runs (3 to 29 atoms): 16 to 57 s each on 16 vCPUs (AMD EPYC).", "r²SCAN+rVV10 single point of a molecule in our DFT code, with a search for lower electronic states, 2 runs (3 to 13 atoms): 41 s each on 8 vCPUs (AMD EPYC).", "rev-vdW-DF2 single point of a molecule in our DFT code, with a search for lower electronic states, 2 runs (3 to 13 atoms): 23 to 26 s each on 8 vCPUs (AMD EPYC).", "RPBE single point of a molecule in our DFT code, with a search for lower electronic states, 2 runs (3 to 13 atoms): 10 to 13 s each on 8 vCPUs (AMD EPYC).", "HSE06-D3(BJ) single point of a molecule in our DFT code, with a search for lower electronic states, 2 runs (3 to 13 atoms): 24 to 38 s each on 8 vCPUs (AMD EPYC).", "a run of our DFT code that needed more memory (13 atoms): 41 s on 8 vCPUs (AMD EPYC).", "ωB97M-V single point of a molecule in our DFT code, with a search for lower electronic states (13 atoms): 18 s on one H200.", "HSE06-D3(BJ) single point in our DFT code, with a search for lower electronic states (69 atoms): 200 s on 16 vCPUs (AMD EPYC).", "ωB97M-V single point in our DFT code, with a search for lower electronic states (69 atoms): 724 s on 16 vCPUs (AMD EPYC).", "r²SCAN+rVV10 single point of a molecule in our DFT code, with a search for lower electronic states, 2 runs (29 atoms): 110 to 115 s each on 16 vCPUs (Intel Xeon).", "rev-vdW-DF2 single point of a molecule in our DFT code, with a search for lower electronic states (29 atoms): 50 s on 16 vCPUs (AMD EPYC).", "RPBE single point of a molecule in our DFT code, with a search for lower electronic states (29 atoms): 33 s on 16 vCPUs (Intel Xeon).", "HSE06-D3(BJ) single point of a molecule in our DFT code, with a search for lower electronic states (29 atoms): 107 s on 16 vCPUs (Intel Xeon).", "ωB97M-V single point of a molecule in our DFT code, with a search for lower electronic states (29 atoms): 398 s on 16 vCPUs (Intel Xeon).", "ωB97M-V single point of a molecule in our DFT code, with a search for lower electronic states (3 atoms): 72 s on 8 vCPUs (AMD EPYC).", "HSE06-D3(BJ) single point in our DFT code, with a search for lower electronic states (69 atoms): 14 s on one H200.", "r²SCAN+rVV10 single point of the bulk crystal in our DFT code, with a search for lower electronic states (12 atoms): 8 s on 16 vCPUs (AMD EPYC).", "rev-vdW-DF2 single point of the bulk crystal in our DFT code, with a search for lower electronic states (12 atoms): 7 s on 16 vCPUs (AMD EPYC).", "RPBE single point of the bulk crystal in our DFT code, with a search for lower electronic states (12 atoms): 6 s on 16 vCPUs (AMD EPYC).", "HSE06-D3(BJ) single point of the bulk crystal in our DFT code, with a search for lower electronic states (12 atoms): 15 s on one H200.", "ωB97M-V single point of the bulk crystal in our DFT code, with a search for lower electronic states (12 atoms): 20 s on one H200."]}